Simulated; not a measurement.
{"formula": "CaSnF6", "space_group": "P312", "property": "elastic stiffness", "method": {"name": "r²SCAN, from the stresses under strains of about 1% with the atoms relaxed, at 0 K", "program": "dft", "known_error": "In our tests of r²SCAN on semiconductors and insulators without moments, the bulk modulus was typically 6% from the measured one (167 crystals), and the shear modulus 4%, mostly too high (57)."}, "notes": ["The constants are the independent ones, in Voigt's notation, with x along a and y in the plane of a and b.", "The first three moduli are a polycrystal's, as Hill's means of Reuss's and Voigt's bounds, and they give the sound speeds and the Debye temperature. The hydrostatic bulk modulus is a single crystal's, in the limit of zero pressure. The minimum conductivity is Cahill's estimate of what vibrations alone would carry in the same solid fully disordered, at high temperature, and isn't the crystal's.", "An elastically stable crystal can still have unstable vibrations.", "The values leave out spin–orbit coupling.", "The remaining notes are on the crystal's structure and ground state.", "The gap of a halide in r²SCAN is typically 25 to 35% too narrow, by our tests."], "caution": "Some of these results are doubtful; see the notes after them.", "values": {"bulk_modulus_GPa": 33.0, "shear_modulus_GPa": 17.8, "young_modulus_GPa": 45.3, "poisson_ratio": 0.27, "elastically_stable": true, "elastic_constants_GPa": {"C11": 40.3, "C12": 19.9, "C13": 31.2, "C33": 77.7, "C44": 40.4, "C15": 10.0}, "density_g_per_cm3": 3.72, "hydrostatic_bulk_modulus_GPa": 30.1, "bulk_modulus_bounds_GPa": [30.1, 35.9], "shear_modulus_bounds_GPa": [12.4, 23.3], "universal_anisotropy_index": 4.6, "bulk_over_shear_modulus": 1.85, "young_moduli_along_x_y_z_GPa": [21.5, 21.5, 45.4], "linear_compressibilities_along_x_y_z_per_TPa": [17.0, 17.0, -0.81], "longitudinal_sound_speed_km_per_s": 3.91, "transverse_sound_speed_km_per_s": 2.19, "mean_sound_speed_km_per_s": 2.44, "debye_temperature_K": 293, "minimum_lattice_thermal_conductivity_W_per_m_K": 0.75}, "structure": {"cell": {"a": 5.251, "c": 5.105}, "sites": [["Ca", "1a", 0, 0, 0], ["Sn", "1d", "1/3", "2/3", 0.5], ["F", "6l", 0.037, 0.3576, 0.2713]], "relaxed_in": "r²SCAN", "starting_structure": "a calculated one from the Alexandria database"}, "ground_state": {"method": "r²SCAN", "program": "dft", "energy_above_hull_meV_per_atom": 7, "magnetic_order": "none"}, "notes_on_the_results": {"notes": ["The crystal is so anisotropic that its polycrystal's shear modulus, and what follows from that, is only a rough guide.", "The remaining notes are on the crystal's structure and ground state.", "The crystal lies 7 meV per atom above another structure of this formula, one from the Materials Project in space group R-3."]}, "run_times": {"this_property": ["r²SCAN relaxation in a fixed cell for the elastic constants, 4 runs (8 atoms, 150 k-points): from 8 s (4 steps) to 11 s (5 steps) on 16 vCPUs (AMD EPYC), summing to 40 s.", "r²SCAN relaxation in a fixed cell for the elastic constants (8 atoms, 150 k-points, 1 step): 8 s on 4 vCPUs (Intel Xeon).", "Together these used 11 vCPU-minutes."]}}